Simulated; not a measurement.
{"series": "ZrO2 with n Ce on cation sites, in a cell of 32 formula units, with the dopants filling adjacent cation planes in turn, normal to the polar phase's b axis, stress-free", "what_changes": "the number n", "about": "These values are gathered from the members' own records, and the series may have further members that aren't given here. A pair of members is compared in the methods that have both. The methods disagree on it if two put it in opposite orders, each by more than any stated margin, and it's otherwise too close to tell if one is within that margin. Signs are counted likewise. A percentage is null where the mean size is within the margin. Agreement between methods doesn't show that they're right.", "quantities": [{"quantity": "the monoclinic (P2₁/c) phase's energy over the polar phase's, in meV per formula unit", "methods_and_checks": ["DFT, from structures that the learned potential PET-MAD proposed. Each semilocal functional has its own relaxations, and any other method is a single point on those of r²SCAN+rVV10. The nearest checks against measurements follow, for r²SCAN+rVV10. The tetragonal phase's energy over the monoclinic's at 0 K, against the heats of that change in hot HfO2 and ZrO2: 28% too high on 2 values (mark 30%); the change is 98% off. This missed our marks. Whether the dopants with which one lab found a high remanent polarisation (Y, La, Sr, Ba, Nd, Sm and Er) favour polar over monoclinic HfO2, at 6.25%, more than those with a low one (Al, Ga, In, Mg, Co and Ni): 42 of 42 pairs go the right way. This met our marks. The order within either group wasn't tested. Which way HfO2's phases move with more Y, Sr, Ba, Mg or Ce, against experiment: 5 of 6 go the right way. This met our marks. The wrong one is Mg's."], "members": [{"member": "n = 0 (Zr32O64)", "r²SCAN+rVV10": -34.2, "r²SCAN": -50.4, "PBEsol": -52.7, "LDA": -39.5, "HSE06": -62.7, "RPA@r²SCAN": -39.3}, {"member": "n = 2 (Zr30Ce2O64)", "r²SCAN+rVV10": -21.4, "r²SCAN": -37.3, "PBEsol": -40.0, "LDA": -26.1, "HSE06": -49.1}, {"member": "n = 4 (Zr28Ce4O64)", "note": "Its own record lists a doubt. In r²SCAN, the monoclinic phase distorted past our own limits for counting it as that phase.", "r²SCAN+rVV10": -6.6, "PBEsol": -24.6, "LDA": -9.5, "HSE06": -32.2}], "agreement": {"margin": 2.0, "all methods": {"on_each_member's_sign": {"agree": 3, "disagree": 0}, "on_each_pair's_order": {"agree": 3, "disagree": 0}}, "PBEsol against r²SCAN+rVV10": {"on_each_member's_sign": {"agree": 3, "disagree": 0}, "on_each_pair's_order": {"agree": 3, "disagree": 0}, "mean_difference": -18.4, "mean_absolute_difference_as_percent_of_the_mean_size": 88.6, "mean_absolute_difference_in_changes_between_members_as_percent_of_their_mean_size": 2.2}, "LDA against r²SCAN+rVV10": {"on_each_member's_sign": {"agree": 3, "disagree": 0}, "on_each_pair's_order": {"agree": 3, "disagree": 0}, "mean_difference": -4.3, "mean_absolute_difference_as_percent_of_the_mean_size": 20.7, "mean_absolute_difference_in_changes_between_members_as_percent_of_their_mean_size": 8.7}, "HSE06 against r²SCAN+rVV10": {"on_each_member's_sign": {"agree": 3, "disagree": 0}, "on_each_pair's_order": {"agree": 3, "disagree": 0}, "mean_difference": -27.3, "mean_absolute_difference_as_percent_of_the_mean_size": 131.5, "mean_absolute_difference_in_changes_between_members_as_percent_of_their_mean_size": 10.5}, "r²SCAN against r²SCAN+rVV10": {"on_each_member's_sign": {"agree": 2, "disagree": 0}, "on_each_pair's_order": {"agree": 1, "disagree": 0}, "mean_difference": -16.0, "mean_absolute_difference_as_percent_of_the_mean_size": 57.7, "mean_absolute_difference_in_changes_between_members_as_percent_of_their_mean_size": 2.3}}}, {"quantity": "the tetragonal (P4₂/nmc) phase's energy over the polar phase's, in meV per formula unit", "methods_and_checks": ["DFT, from structures that the learned potential PET-MAD proposed. Each semilocal functional has its own relaxations, and any other method is a single point on those of r²SCAN+rVV10. The nearest checks against measurements follow, for r²SCAN+rVV10. The tetragonal phase's energy over the monoclinic's at 0 K, against the heats of that change in hot HfO2 and ZrO2: 28% too high on 2 values (mark 30%); the change is 98% off. This missed our marks. Whether the dopants with which one lab found a high remanent polarisation (Y, La, Sr, Ba, Nd, Sm and Er) favour polar over monoclinic HfO2, at 6.25%, more than those with a low one (Al, Ga, In, Mg, Co and Ni): 42 of 42 pairs go the right way. This met our marks. The order within either group wasn't tested. Which way HfO2's phases move with more Y, Sr, Ba, Mg or Ce, against experiment: 5 of 6 go the right way. This met our marks. The wrong one is Mg's."], "members": [{"member": "n = 0 (Zr32O64)", "r²SCAN+rVV10": 26.8, "r²SCAN": 30.4, "PBEsol": 26.0, "LDA": 10.1, "HSE06": 31.7, "RPA@r²SCAN": 24.3}, {"member": "n = 2 (Zr30Ce2O64)", "r²SCAN+rVV10": 17.8, "r²SCAN": 22.3, "PBEsol": 15.5, "LDA": -2.2, "HSE06": 23.4}, {"member": "n = 4 (Zr28Ce4O64)", "r²SCAN+rVV10": 5.7, "r²SCAN": 11.1, "PBEsol": 3.0, "LDA": -14.7, "HSE06": 13.0}], "agreement": {"margin": 2.0, "all methods": {"on_each_member's_sign": {"agree": 1, "disagree": 2}, "on_each_pair's_order": {"agree": 3, "disagree": 0}}, "r²SCAN against r²SCAN+rVV10": {"on_each_member's_sign": {"agree": 3, "disagree": 0}, "on_each_pair's_order": {"agree": 3, "disagree": 0}, "mean_difference": 4.5, "mean_absolute_difference_as_percent_of_the_mean_size": 26.8, "mean_absolute_difference_in_changes_between_members_as_percent_of_their_mean_size": 8.5}, "PBEsol against r²SCAN+rVV10": {"on_each_member's_sign": {"agree": 3, "disagree": 0}, "on_each_pair's_order": {"agree": 3, "disagree": 0}, "mean_difference": -1.93, "mean_absolute_difference_as_percent_of_the_mean_size": 11.5, "mean_absolute_difference_in_changes_between_members_as_percent_of_their_mean_size": 9.0}, "LDA against r²SCAN+rVV10": {"on_each_member's_sign": {"agree": 1, "disagree": 2}, "on_each_pair's_order": {"agree": 3, "disagree": 0}, "mean_difference": -19.0, "mean_absolute_difference_as_percent_of_the_mean_size": 113.5, "mean_absolute_difference_in_changes_between_members_as_percent_of_their_mean_size": 17.5}, "HSE06 against r²SCAN+rVV10": {"on_each_member's_sign": {"agree": 3, "disagree": 0}, "on_each_pair's_order": {"agree": 3, "disagree": 0}, "mean_difference": 5.93, "mean_absolute_difference_as_percent_of_the_mean_size": 35.4, "mean_absolute_difference_in_changes_between_members_as_percent_of_their_mean_size": 11.4}}}, {"quantity": "the polar phase's gap, in eV", "methods_and_checks": ["DFT, from structures that the learned potential PET-MAD proposed. Each semilocal functional has its own relaxations, and any other method is a single point on those of r²SCAN+rVV10. The gap counts a defect's level. The nearest checks against measurements follow. The HSE06 gap, against a film of Hf0.5Zr0.5O2: 6% too high on 1 value (mark 10%). This met our marks."], "members": [{"member": "n = 0 (Zr32O64)", "r²SCAN+rVV10": 4.4, "r²SCAN": 4.4, "PBEsol": 3.87, "LDA": 3.9, "HSE06": 5.52, "G₀W₀@r²SCAN": 5.76}, {"member": "n = 2 (Zr30Ce2O64)", "r²SCAN+rVV10": 2.4, "r²SCAN": 2.36, "PBEsol": 2.12, "LDA": 2.18, "HSE06": 4.0}, {"member": "n = 4 (Zr28Ce4O64)", "r²SCAN+rVV10": 2.34, "r²SCAN": 2.3, "PBEsol": 2.06, "LDA": 2.12, "HSE06": 3.89}], "agreement": {"margin": 0.03, "all methods": {"on_each_member's_sign": {"agree": 3, "disagree": 0}, "on_each_pair's_order": {"agree": 3, "disagree": 0}}, "r²SCAN against r²SCAN+rVV10": {"on_each_member's_sign": {"agree": 3, "disagree": 0}, "on_each_pair's_order": {"agree": 3, "disagree": 0}, "mean_difference": -0.0267, "mean_absolute_difference_as_percent_of_the_mean_size": 0.9, "mean_absolute_difference_in_changes_between_members_as_percent_of_their_mean_size": 1.9}, "PBEsol against r²SCAN+rVV10": {"on_each_member's_sign": {"agree": 3, "disagree": 0}, "on_each_pair's_order": {"agree": 3, "disagree": 0}, "mean_difference": -0.363, "mean_absolute_difference_as_percent_of_the_mean_size": 11.9, "mean_absolute_difference_in_changes_between_members_as_percent_of_their_mean_size": 12.1}, "LDA against r²SCAN+rVV10": {"on_each_member's_sign": {"agree": 3, "disagree": 0}, "on_each_pair's_order": {"agree": 3, "disagree": 0}, "mean_difference": -0.313, "mean_absolute_difference_as_percent_of_the_mean_size": 10.3, "mean_absolute_difference_in_changes_between_members_as_percent_of_their_mean_size": 13.6}, "HSE06 against r²SCAN+rVV10": {"on_each_member's_sign": {"agree": 3, "disagree": 0}, "on_each_pair's_order": {"agree": 3, "disagree": 0}, "mean_difference": 1.42, "mean_absolute_difference_as_percent_of_the_mean_size": 46.7, "mean_absolute_difference_in_changes_between_members_as_percent_of_their_mean_size": 23.3}}}, {"quantity": "the barrier to uniform reversal by the tetragonal structure, in meV per formula unit", "methods_and_checks": ["DFT, from structures that the learned potential PET-MAD proposed. Each semilocal functional has its own relaxations, and any other method is a single point on those of r²SCAN+rVV10. A barrier is its top over the starting state, so it leaves out the larger climb from any lower structure on the way. Barriers have no measured values. The nearest checks against measurements follow, for r²SCAN+rVV10. The steepest slope of a uniform reversal's energy against its polarisation, on the route where it's least, against the coercive fields along c of (111) HfO2 films with Ce, Y or Zr: 7.7 times as large on 5 values (mark 50%). This missed our marks. Films switch by nuclei and moving walls."], "members": [{"member": "n = 0 (Zr32O64)", "r²SCAN+rVV10": 42.2, "r²SCAN": 40.8, "PBEsol": 41.5, "LDA": 39.0, "HSE06": 41.1, "RPA@r²SCAN": 45.6}, {"member": "n = 2 (Zr30Ce2O64)", "r²SCAN+rVV10": 34.0, "r²SCAN": 33.1, "PBEsol": 32.3, "LDA": 29.1, "HSE06": 32.6}, {"member": "n = 4 (Zr28Ce4O64)", "r²SCAN+rVV10": 21.0, "r²SCAN": 21.2, "PBEsol": 19.0, "LDA": 14.8, "HSE06": 21.4}], "agreement": {"margin": 2.0, "all methods": {"on_each_member's_sign": {"agree": 3, "disagree": 0}, "on_each_pair's_order": {"agree": 3, "disagree": 0}}, "r²SCAN against r²SCAN+rVV10": {"on_each_member's_sign": {"agree": 3, "disagree": 0}, "on_each_pair's_order": {"agree": 3, "disagree": 0}, "mean_difference": -0.7, "mean_absolute_difference_as_percent_of_the_mean_size": 2.6, "mean_absolute_difference_in_changes_between_members_as_percent_of_their_mean_size": 7.5}, "PBEsol against r²SCAN+rVV10": {"on_each_member's_sign": {"agree": 3, "disagree": 0}, "on_each_pair's_order": {"agree": 3, "disagree": 0}, "mean_difference": -1.47, "mean_absolute_difference_as_percent_of_the_mean_size": 4.5, "mean_absolute_difference_in_changes_between_members_as_percent_of_their_mean_size": 6.1}, "LDA against r²SCAN+rVV10": {"on_each_member's_sign": {"agree": 3, "disagree": 0}, "on_each_pair's_order": {"agree": 3, "disagree": 0}, "mean_difference": -4.77, "mean_absolute_difference_as_percent_of_the_mean_size": 14.7, "mean_absolute_difference_in_changes_between_members_as_percent_of_their_mean_size": 14.2}, "HSE06 against r²SCAN+rVV10": {"on_each_member's_sign": {"agree": 3, "disagree": 0}, "on_each_pair's_order": {"agree": 3, "disagree": 0}, "mean_difference": -0.7, "mean_absolute_difference_as_percent_of_the_mean_size": 3.0, "mean_absolute_difference_in_changes_between_members_as_percent_of_their_mean_size": 8.5}}}, {"quantity": "the barrier to uniform reversal across the cation planes, in meV per formula unit", "methods_and_checks": ["DFT, from structures that the learned potential PET-MAD proposed. Each semilocal functional has its own relaxations, and any other method is a single point on those of r²SCAN+rVV10. A barrier is its top over the starting state, so it leaves out the larger climb from any lower structure on the way. Barriers have no measured values. The nearest checks against measurements follow, for r²SCAN+rVV10. The steepest slope of a uniform reversal's energy against its polarisation, on the route where it's least, against the coercive fields along c of (111) HfO2 films with Ce, Y or Zr: 7.7 times as large on 5 values (mark 50%). This missed our marks. Films switch by nuclei and moving walls."], "members": [{"member": "n = 0 (Zr32O64)", "r²SCAN+rVV10": 129.1, "r²SCAN": 142.4, "PBEsol": 134.8, "LDA": 130.7, "HSE06": 163.8, "RPA@r²SCAN": 144.0}, {"member": "n = 2 (Zr30Ce2O64)", "r²SCAN+rVV10": 131.2, "r²SCAN": 144.5, "PBEsol": 137.2, "LDA": 133.8, "HSE06": 165.3}, {"member": "n = 4 (Zr28Ce4O64)", "r²SCAN+rVV10": 129.5, "r²SCAN": 142.8, "PBEsol": 136.4, "LDA": 134.7, "HSE06": 164.0}], "agreement": {"margin": 2.0, "all methods": {"on_each_member's_sign": {"agree": 3, "disagree": 0}, "on_each_pair's_order": {"agree": 0, "disagree": 0, "too_close_to_tell": 3}}, "r²SCAN against r²SCAN+rVV10": {"on_each_member's_sign": {"agree": 3, "disagree": 0}, "on_each_pair's_order": {"agree": 1, "disagree": 0, "too_close_to_tell": 2}, "mean_difference": 13.3, "mean_absolute_difference_as_percent_of_the_mean_size": 10.2, "mean_absolute_difference_in_changes_between_members_as_percent_of_their_mean_size": null}, "PBEsol against r²SCAN+rVV10": {"on_each_member's_sign": {"agree": 3, "disagree": 0}, "on_each_pair's_order": {"agree": 1, "disagree": 0, "too_close_to_tell": 2}, "mean_difference": 6.2, "mean_absolute_difference_as_percent_of_the_mean_size": 4.8, "mean_absolute_difference_in_changes_between_members_as_percent_of_their_mean_size": null}, "LDA against r²SCAN+rVV10": {"on_each_member's_sign": {"agree": 3, "disagree": 0}, "on_each_pair's_order": {"agree": 1, "disagree": 0, "too_close_to_tell": 2}, "mean_difference": 3.13, "mean_absolute_difference_as_percent_of_the_mean_size": 2.4, "mean_absolute_difference_in_changes_between_members_as_percent_of_their_mean_size": null}, "HSE06 against r²SCAN+rVV10": {"on_each_member's_sign": {"agree": 3, "disagree": 0}, "on_each_pair's_order": {"agree": 0, "disagree": 0, "too_close_to_tell": 3}, "mean_difference": 34.4, "mean_absolute_difference_as_percent_of_the_mean_size": 26.5, "mean_absolute_difference_in_changes_between_members_as_percent_of_their_mean_size": null}}}, {"quantity": "the barrier on the lowest free path found, in meV per formula unit", "methods_and_checks": ["DFT, from structures that the learned potential PET-MAD proposed. Each semilocal functional has its own relaxations, and any other method is a single point on those of r²SCAN+rVV10. A barrier is its top over the starting state, so it leaves out the larger climb from any lower structure on the way. On a free path the rows of atoms needn't reverse in step, so its barrier depends on the cell's size. The main method is r²SCAN+rVV10. The other methods have only the saddle that is highest in the main one. Barriers have no measured values. The nearest checks against measurements follow, for r²SCAN+rVV10. The steepest slope of a uniform reversal's energy against its polarisation, on the route where it's least, against the coercive fields along c of (111) HfO2 films with Ce, Y or Zr: 7.7 times as large on 5 values (mark 50%). This missed our marks. Films switch by nuclei and moving walls."], "members": [{"member": "n = 0 (Zr32O64)", "note": "Its rows are in step at its top.", "r²SCAN+rVV10": 42.2, "r²SCAN": 40.8, "PBEsol": 41.6, "LDA": 38.3, "HSE06": 40.9}, {"member": "n = 2 (Zr30Ce2O64)", "note": "Its rows are in step at its top.", "r²SCAN+rVV10": 31.6, "r²SCAN": 31.4, "PBEsol": 29.5, "LDA": 24.1, "HSE06": 30.9}, {"member": "n = 4 (Zr28Ce4O64)", "r²SCAN+rVV10": 17.6, "r²SCAN": 18.8, "PBEsol": 15.2, "LDA": 8.8, "HSE06": 19.2}], "agreement": {"margin": 2.0, "all methods": {"on_each_member's_sign": {"agree": 3, "disagree": 0}, "on_each_pair's_order": {"agree": 3, "disagree": 0}}, "r²SCAN against r²SCAN+rVV10": {"on_each_member's_sign": {"agree": 3, "disagree": 0}, "on_each_pair's_order": {"agree": 3, "disagree": 0}, "mean_difference": -0.133, "mean_absolute_difference_as_percent_of_the_mean_size": 3.1, "mean_absolute_difference_in_changes_between_members_as_percent_of_their_mean_size": 10.6}, "PBEsol against r²SCAN+rVV10": {"on_each_member's_sign": {"agree": 3, "disagree": 0}, "on_each_pair's_order": {"agree": 3, "disagree": 0}, "mean_difference": -1.7, "mean_absolute_difference_as_percent_of_the_mean_size": 5.6, "mean_absolute_difference_in_changes_between_members_as_percent_of_their_mean_size": 7.3}, "LDA against r²SCAN+rVV10": {"on_each_member's_sign": {"agree": 3, "disagree": 0}, "on_each_pair's_order": {"agree": 3, "disagree": 0}, "mean_difference": -6.73, "mean_absolute_difference_as_percent_of_the_mean_size": 22.1, "mean_absolute_difference_in_changes_between_members_as_percent_of_their_mean_size": 19.9}, "HSE06 against r²SCAN+rVV10": {"on_each_member's_sign": {"agree": 3, "disagree": 0}, "on_each_pair's_order": {"agree": 3, "disagree": 0}, "mean_difference": -0.133, "mean_absolute_difference_as_percent_of_the_mean_size": 3.9, "mean_absolute_difference_in_changes_between_members_as_percent_of_their_mean_size": 11.8}}}, {"quantity": "the polarisation that reverses by the tetragonal structure, in μC/cm²", "methods_and_checks": ["DFT, from structures that the learned potential PET-MAD proposed. Each semilocal functional has its own relaxations, and any other method is a single point on those of r²SCAN+rVV10. The nearest checks against measurements follow, for r²SCAN+rVV10. The polarisation by the tetragonal route, against spontaneous ones inferred from Y-doped HfO2 films: 12% off on 3 values (mark 20%). This met our marks. That polarisation, against √3 times the remanent one of (111) HfO2 films with Ce, Y or Zr: 2.1 times as large on 5 values (mark 20%); the changes are 46% off; 2 of 2 go the right way. This missed our marks. A remanent value counts only the part of a film that is polar and switches."], "members": [{"member": "n = 0 (Zr32O64)", "r²SCAN+rVV10": 53.7, "r²SCAN": 51.7, "PBEsol": 54.5, "LDA": 56.4}, {"member": "n = 2 (Zr30Ce2O64)", "r²SCAN+rVV10": 51.3, "r²SCAN": 49.1, "PBEsol": 51.7, "LDA": 53.5}, {"member": "n = 4 (Zr28Ce4O64)", "r²SCAN+rVV10": 46.1, "r²SCAN": 44.1, "PBEsol": 46.3, "LDA": 47.1}], "agreement": {"margin": 0.3, "all methods": {"on_each_member's_sign": {"agree": 3, "disagree": 0}, "on_each_pair's_order": {"agree": 3, "disagree": 0}}, "r²SCAN against r²SCAN+rVV10": {"on_each_member's_sign": {"agree": 3, "disagree": 0}, "on_each_pair's_order": {"agree": 3, "disagree": 0}, "mean_difference": -2.07, "mean_absolute_difference_as_percent_of_the_mean_size": 4.1, "mean_absolute_difference_in_changes_between_members_as_percent_of_their_mean_size": 2.6}, "PBEsol against r²SCAN+rVV10": {"on_each_member's_sign": {"agree": 3, "disagree": 0}, "on_each_pair's_order": {"agree": 3, "disagree": 0}, "mean_difference": 0.467, "mean_absolute_difference_as_percent_of_the_mean_size": 0.9, "mean_absolute_difference_in_changes_between_members_as_percent_of_their_mean_size": 7.9}, "LDA against r²SCAN+rVV10": {"on_each_member's_sign": {"agree": 3, "disagree": 0}, "on_each_pair's_order": {"agree": 3, "disagree": 0}, "mean_difference": 1.97, "mean_absolute_difference_as_percent_of_the_mean_size": 3.9, "mean_absolute_difference_in_changes_between_members_as_percent_of_their_mean_size": 22.4}}}, {"quantity": "the polarisation that reverses across the cation planes, in μC/cm²", "methods_and_checks": ["DFT, from structures that the learned potential PET-MAD proposed. Each semilocal functional has its own relaxations, and any other method is a single point on those of r²SCAN+rVV10. The nearest checks against measurements follow, for r²SCAN+rVV10. The polarisation by the tetragonal route, against spontaneous ones inferred from Y-doped HfO2 films: 12% off on 3 values (mark 20%). This met our marks. That polarisation, against √3 times the remanent one of (111) HfO2 films with Ce, Y or Zr: 2.1 times as large on 5 values (mark 20%); the changes are 46% off; 2 of 2 go the right way. This missed our marks. A remanent value counts only the part of a film that is polar and switches."], "members": [{"member": "n = 0 (Zr32O64)", "r²SCAN+rVV10": 66.5, "r²SCAN": 67.8, "PBEsol": 66.2, "LDA": 66.1}, {"member": "n = 2 (Zr30Ce2O64)", "r²SCAN+rVV10": 67.8, "r²SCAN": 69.3, "PBEsol": 67.9, "LDA": 67.9}, {"member": "n = 4 (Zr28Ce4O64)", "r²SCAN+rVV10": 72.0, "r²SCAN": 73.4, "PBEsol": 72.5, "LDA": 73.6}], "agreement": {"margin": 0.3, "all methods": {"on_each_member's_sign": {"agree": 3, "disagree": 0}, "on_each_pair's_order": {"agree": 3, "disagree": 0}}, "r²SCAN against r²SCAN+rVV10": {"on_each_member's_sign": {"agree": 3, "disagree": 0}, "on_each_pair's_order": {"agree": 3, "disagree": 0}, "mean_difference": 1.4, "mean_absolute_difference_as_percent_of_the_mean_size": 2.0, "mean_absolute_difference_in_changes_between_members_as_percent_of_their_mean_size": 3.6}, "PBEsol against r²SCAN+rVV10": {"on_each_member's_sign": {"agree": 3, "disagree": 0}, "on_each_pair's_order": {"agree": 3, "disagree": 0}, "mean_difference": 0.1, "mean_absolute_difference_as_percent_of_the_mean_size": 0.4, "mean_absolute_difference_in_changes_between_members_as_percent_of_their_mean_size": 14.5}, "LDA against r²SCAN+rVV10": {"on_each_member's_sign": {"agree": 3, "disagree": 0}, "on_each_pair's_order": {"agree": 3, "disagree": 0}, "mean_difference": 0.433, "mean_absolute_difference_as_percent_of_the_mean_size": 1.0, "mean_absolute_difference_in_changes_between_members_as_percent_of_their_mean_size": 36.4}}}]}